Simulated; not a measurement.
{"formula": "KTlMgBr6", "space_group": "P-31c", "property": "orbital make-up of the electronic states", "method": {"name": "r²SCAN+rVV10, with Löwdin's projections of the states", "program": "our DFT code", "known_error": "In our tests on 61 crystals, our DFT code and VASP agreed within 0.05 eV on a centre and 1 point on a share nine times in ten, but another choice of orbitals often changes a share by 10 to 60% of itself, and typically moves a centre by 0.1 eV, or by 0.3 for an early metal's d and 0.7 for a metal's p."}, "notes": ["Our DFT code projects the states on free atoms' orbitals, made orthogonal by Löwdin's method, and our own script averages over energy, so counts and shares are approximate.", "A shell's centre is the mean energy of the middle 80% of its filled states, over all its element's atoms, and its marks are the means around their 10% and 90% points. Its count includes its share of the bonds, so a formally empty shell has one too.", "Energies are from the valence-band top, and states are counted down to −17 eV. A shell may have gaps between its marks, so its centre is a mean and needn't be a level. Weight in a distant band can pull a mark far out, and the centre too.", "The shares of the highest filled and the lowest empty state are means over any states that are degenerate with them. Those within 0.3 eV can differ, since a flatter band nearby can outweigh that state.", "The rest of the states lies in shells that aren't named, such as most elements' outer s, or in no orbital, as between the atoms. Most metals' empty p shells aren't projected on, so their neighbours' counts and shares take in part of that weight.", "These states are calculated without spin–orbit coupling, which would split Br 4p and Tl 6p.", "The remaining notes are on the crystal's structure and ground state.", "The gap of a halide in r²SCAN+rVV10 is typically 25 to 35% too narrow, by our tests.", "With spin–orbit coupling a gap in r²SCAN+rVV10 is usually too narrow, so it needn't be nearer the real one than the gap without."], "values": {"filled_shells": {"K 3p": {"electrons_per_atom": 6.0, "centre_eV": -11.68, "lower_mark_eV": -11.7, "upper_mark_eV": -11.6}, "Tl 6s": {"electrons_per_atom": 1.1, "centre_eV": -5.36, "lower_mark_eV": -10.3, "upper_mark_eV": -5.1}, "Tl 6p": {"electrons_per_atom": 1.4, "centre_eV": null, "lower_mark_eV": null, "upper_mark_eV": -1.6}, "Br 4p": {"electrons_per_atom": 5.5, "centre_eV": -1.1, "lower_mark_eV": -2.8, "upper_mark_eV": -0.2}}, "shares_within_0.3_eV_of_the_valence_band_top_percent": {"Br 4p": 98, "the rest": 1}, "shares_within_0.3_eV_of_the_conduction_band_bottom_percent": {"Br 4p": 55, "Tl 6s": 40, "the rest": 5}, "shares_of_the_highest_filled_state_percent": {"Br 4p": 99, "the rest": 1}, "shares_of_the_lowest_empty_state_percent": {"Br 4p": 48, "Tl 6s": 38, "the rest": 14}}, "structure": {"cell": {"a": 6.994, "c": 13.977}, "sites": [["K", "2b", 0, 0, 0], ["Tl", "2c", "1/3", "2/3", 0.25], ["Mg", "2d", "2/3", "1/3", 0.25], ["Br", "12i", 0.01, 0.3747, 0.6374]], "relaxed_in": "r²SCAN+rVV10", "starting_structure": "a calculated one from the Alexandria database"}, "ground_state": {"method": "r²SCAN+rVV10", "program": "our DFT code", "energy_above_hull_meV_per_atom": 23, "magnetic_order": "none"}, "notes_on_the_results": {"notes": ["Part of Tl 6p lies far down, among the s bands, which pull its lower mark down to −13.6 eV, and can pull its centre too, which comes out at −5.86 eV, so neither is given as a value.", "The highest energy at which K 3p holds most of the states is −11.62 eV, and the next band begins 1.25 eV above that."]}, "run_times": {"this_property": ["Our DFT code, r²SCAN+rVV10 single point with density of states (18 atoms, 48 k-points, 324-point k-mesh for the density of states): 36 s on 16 vCPUs (Intel Xeon)."]}}